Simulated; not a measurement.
{"material": "amorphous La₀.₆Tm₀.₄O₁.₅ on 4H-SiC", "family": "amorphous insulators on GaN and silicon carbide", "design": {"channel": "4H-SiC", "host": "La", "guest": "Tm", "share": 0.4, "nitrogen": 0}, "what": "one periodic stack of amorphous La₀.₆Tm₀.₄O₁.₅ and 4H-SiC(0001), with two interfaces", "formula": "La20Tm14C120H24O63Si120", "method": "Quenched from the melt with the learned potential PET-MAD, and partly relaxed in r²SCAN (our DFT code) with the channel's inner planes held. The barriers use this stack's line-up, HSE06 edges for the channel, and dielectric-dependent PBE0 edges for the vibrating glass. The channel is two mirrored halves, whose backs are capped with hydrogen and face each other across a gap.", "check_against_measurements": {"summary": "Barriers for holes were compared with 18 photoemission values from three groups, mostly of simple oxides on GaN. A change of insulator within one group's values was 0.63 eV off, against 1.03 eV for predicting no change, but among the metal oxides alone it was hardly better than predicting no change. Barriers for electrons failed the same check (1.6 eV off, no better than no change), and oxynitrides, the interface's own dipole and the other properties are unchecked.", "properties": {"barrier for holes": {"bar": "missed, with an error in a change of 0.63 eV, where 0.5 was allowed and predicting no change gives 1.03", "least_change_taken_as_resolved": "0.65 eV"}}, "failed": {"barrier for electrons": "an error in a change of 1.63 eV, against a bar of 0.50 and 1.60 for predicting no change"}}, "known_limit": "Against 12 measured cases on GaN and SiC, ten of this method's conduction edges were within about 0.8 eV, as often high as low. MgO's was about 3 eV too low, and that of an oxide of Al and Ti 1.5 eV too high. So a change in the barrier for electrons between insulators was no better than predicting none. Where our DFT code holds a lanthanide's 4f shell in the core, it uses pslibrary's PAW files with an added f projector. That projector was set by agreement with VASP, so a repeat in VASP isn't wholly independent.", "caveats": ["The learned potential treated Tm as Lu. DFT has Tm with its 4f shell in the core, so the edges leave out any 4f levels.", "By our own rule, a cell is partly crystallised if its cations' strongest Bragg peak is over half a perfect crystal's. Glassy ones have 0.15 to 0.4 of it, and some lie between.", "The hybrid's gaps of these glasses can miss those of real films by about 2 eV either way. Silica's is 9.9 eV against a measured 8.9 (Afanas'ev and Stesmans, 2000), and MgO's barriers on GaN are 2.3 eV for holes and 0.1 for electrons, against a measured 1.2 and 2.8 (Supardan and colleagues, 2019)."], "quench_ps": 13.8, "partly_crystallised": false, "strongest_bragg_peak_of_the_cations": 0.395, "barriers_ev": {"electrons": 0.348, "holes": 1.896}, "r2scan_gap_at_one_k_point_ev": 1.77, "largest_force_left_ev_angstrom": 0.094, "structure_from_learned_potential": {"lattice_angstrom": [[9.228, 5.328, 0.0], [-9.228, 5.328, 0.0], [0.0, 0.0, 45.335]], "sites_fractional": [["Si", 0.0034, 0.5037, 0.6038], ["Si", 0.1639, 0.835, 0.6057], ["Si", 0.9985, 0.0027, 0.6052], ["Si", 0.1684, 0.3343, 0.6001], ["Si", 0.334, 0.6684, 0.6041], ["Si", 0.3322, 0.1672, 0.6062], ["Si", 0.5014, 0.5017, 0.6061], ["Si", 0.6685, 0.8409, 0.6038], ["Si", 0.5011, 0.0031, 0.6053], ["Si", 0.6703, 0.3348, 0.6063], ["Si", 0.8331, 0.6698, 0.6056], ["Si", 0.8382, 0.1699, 0.6049], ["C", 0.1682, 0.6706, 0.5904], ["C", 0.3325, 0.0014, 0.5915], ["C", 0.1679, 0.1671, 0.5903], ["C", 0.3368, 0.5028, 0.5903], ["C", 0.4991, 0.8357, 0.5903], ["C", 0.5013, 0.3342, 0.592], ["C", 0.666, 0.6689, 0.5912], ["C", 0.8356, 0.0041, 0.5898], ["C", 0.6691, 0.1689, 0.5912], ["C", 0.8344, 0.5021, 0.5913], ["C", 0.9992, 0.8351, 0.591], ["C", 0.0021, 0.3368, 0.5896], ["Si", 0.1669, 0.6679, 0.549], ["Si", 0.3331, 0.0002, 0.5496], ["Si", 0.1669, 0.1664, 0.5488], ["Si", 0.3343, 0.5005, 0.5486], ["Si", 0.4996, 0.834, 0.549], ["Si", 0.5004, 0.3333, 0.5499], ["Si", 0.6666, 0.6668, 0.5495], ["Si", 0.8336, 0.0006, 0.5489], ["Si", 0.6668, 0.167, 0.5495], ["Si", 0.8331, 0.5003, 0.5494], ["Si", 0.9996, 0.8334, 0.5494], ["Si", 0.0001, 0.3336, 0.5483], ["C", 0.1667, 0.5, 0.5352], ["C", 0.3333, 0.8333, 0.5352], ["C", 0.1667, 1.0, 0.5352], ["C", 0.3333, 0.3333, 0.5352], ["C", 0.5, 0.6667, 0.5352], ["C", 0.5, 0.1667, 0.5352], ["C", 0.6667, 0.5, 0.5352], ["C", 0.8333, 0.8333, 0.5352], ["C", 0.6667, 1.0, 0.5352], ["C", 0.8333, 0.3333, 0.5352], ["C", 0.0, 0.6667, 0.5352], ["C", 0.0, 0.1667, 0.5352], ["Si", 0.1667, 0.5, 0.4934], ["Si", 0.3333, 0.8333, 0.4934], ["Si", 0.1667, 1.0, 0.4934], ["Si", 0.3333, 0.3333, 0.4934], ["Si", 0.5, 0.6667, 0.4934], ["Si", 0.5, 0.1667, 0.4934], ["Si", 0.6667, 0.5, 0.4934], ["Si", 0.8333, 0.8333, 0.4934], ["Si", 0.6667, 1.0, 0.4934], ["Si", 0.8333, 0.3333, 0.4934], ["Si", 0.0, 0.6667, 0.4934], ["Si", 0.0, 0.1667, 0.4934], ["C", 0.1667, 0.6667, 0.4795], ["C", 0.3333, 0.0, 0.4795], ["C", 0.1667, 0.1667, 0.4795], ["C", 0.3333, 0.5, 0.4795], ["C", 0.5, 0.8333, 0.4795], ["C", 0.5, 0.3333, 0.4795], ["C", 0.6667, 0.6667, 0.4795], ["C", 0.8333, 0.0, 0.4795], ["C", 0.6667, 0.1667, 0.4795], ["C", 0.8333, 0.5, 0.4795], ["C", 0.0, 0.8333, 0.4795], ["C", 0.0, 0.3333, 0.4795], ["Si", 0.1667, 0.6667, 0.4379], ["Si", 0.3333, 0.0, 0.4379], ["Si", 0.1667, 0.1667, 0.4379], ["Si", 0.3333, 0.5, 0.4379], ["Si", 0.5, 0.8333, 0.4379], ["Si", 0.5, 0.3333, 0.4379], ["Si", 0.6667, 0.6667, 0.4379], ["Si", 0.8333, 0.0, 0.4379], ["Si", 0.6667, 0.1667, 0.4379], ["Si", 0.8333, 0.5, 0.4379], ["Si", 0.0, 0.8333, 0.4379], ["Si", 0.0, 0.3333, 0.4379], ["C", 1.0, 0.5, 0.4241], ["C", 0.1667, 0.8333, 0.4241], ["C", 0.0, 0.0, 0.4241], ["C", 0.1667, 0.3333, 0.4241], ["C", 0.3333, 0.6667, 0.4241], ["C", 0.3333, 0.1667, 0.4241], ["C", 0.5, 0.5, 0.4241], ["C", 0.6667, 0.8333, 0.4241], ["C", 0.5, 1.0, 0.4241], ["C", 0.6667, 0.3333, 0.4241], ["C", 0.8333, 0.6667, 0.4241], ["C", 0.8333, 0.1667, 0.4241], ["Si", 1.0, 0.5, 0.3823], ["Si", 0.1667, 0.8333, 0.3823], ["Si", 0.0, 0.0, 0.3823], ["Si", 0.1667, 0.3333, 0.3823], ["Si", 0.3333, 0.6667, 0.3823], ["Si", 0.3333, 0.1667, 0.3823], ["Si", 0.5, 0.5, 0.3823], ["Si", 0.6667, 0.8333, 0.3823], ["Si", 0.5, 1.0, 0.3823], ["Si", 0.6667, 0.3333, 0.3823], ["Si", 0.8333, 0.6667, 0.3823], ["Si", 0.8333, 0.1667, 0.3823], ["C", 0.1667, 0.6667, 0.3684], ["C", 0.3333, 0.0, 0.3684], ["C", 0.1667, 0.1667, 0.3684], ["C", 0.3333, 0.5, 0.3684], ["C", 0.5, 0.8333, 0.3684], ["C", 0.5, 0.3333, 0.3684], ["C", 0.6667, 0.6667, 0.3684], ["C", 0.8333, 0.0, 0.3684], ["C", 0.6667, 0.1667, 0.3684], ["C", 0.8333, 0.5, 0.3684], ["C", 0.0, 0.8333, 0.3684], ["C", 0.0, 0.3333, 0.3684], ["H", 0.1667, 0.6667, 0.3448], ["H", 0.3333, 0.0, 0.3448], ["H", 0.1667, 0.1667, 0.3448], ["H", 0.3333, 0.5, 0.3448], ["H", 0.5, 0.8333, 0.3448], ["H", 0.5, 0.3333, 0.3448], ["H", 0.6667, 0.6667, 0.3448], ["H", 0.8333, 0.0, 0.3448], ["H", 0.6667, 0.1667, 0.3448], ["H", 0.8333, 0.5, 0.3448], ["H", 0.0, 0.8333, 0.3448], ["H", 0.0, 0.3333, 0.3448], ["Si", 0.9967, 0.5007, 1.0], ["Si", 0.1622, 0.8299, 0.0006], ["Si", 0.9962, 0.9922, 0.0013], ["Si", 0.165, 0.3353, 0.9986], ["Si", 0.3318, 0.6675, 0.9971], ["Si", 0.3308, 0.1653, 0.9979], ["Si", 0.4997, 0.4991, 0.9991], ["Si", 0.6672, 0.8344, 0.0007], ["Si", 0.4993, 0.9995, 0.0003], ["Si", 0.6645, 0.3275, 0.9982], ["Si", 0.8305, 0.6644, 0.0034], ["Si", 0.8367, 0.1652, 0.9998], ["C", 0.1662, 0.6652, 0.0136], ["C", 0.3308, 0.9992, 0.0134], ["C", 0.1644, 0.1659, 0.0128], ["C", 0.3332, 0.5011, 0.0125], ["C", 0.4975, 0.8316, 0.0135], ["C", 0.4991, 0.3312, 0.0128], ["C", 0.6637, 0.6654, 0.0145], ["C", 0.8336, 0.9989, 0.0148], ["C", 0.6679, 0.1653, 0.0137], ["C", 0.8283, 0.4952, 0.014], ["C", 0.9983, 0.8294, 0.0159], ["C", 0.9999, 0.3348, 0.0138], ["Si", 0.1673, 0.6663, 0.0552], ["Si", 0.3329, 0.0002, 0.0551], ["Si", 0.1667, 0.1671, 0.0548], ["Si", 0.3332, 0.5005, 0.0547], ["Si", 0.499, 0.8326, 0.0551], ["Si", 0.4997, 0.3327, 0.0547], ["Si", 0.6662, 0.6663, 0.0559], ["Si", 0.8334, 0.0002, 0.0558], ["Si", 0.667, 0.1667, 0.0552], ["Si", 0.8321, 0.4989, 0.0556], ["Si", 0.9996, 0.8325, 0.0566], ["Si", 0.0002, 0.3337, 0.0552], ["C", 0.1667, 0.5, 0.0693], ["C", 0.3333, 0.8333, 0.0693], ["C", 0.1667, 1.0, 0.0693], ["C", 0.3333, 0.3333, 0.0693], ["C", 0.5, 0.6667, 0.0693], ["C", 0.5, 0.1667, 0.0693], ["C", 0.6667, 0.5, 0.0693], ["C", 0.8333, 0.8333, 0.0693], ["C", 0.6667, 1.0, 0.0693], ["C", 0.8333, 0.3333, 0.0693], ["C", 0.0, 0.6667, 0.0693], ["C", 0.0, 0.1667, 0.0693], ["Si", 0.1667, 0.5, 0.1111], ["Si", 0.3333, 0.8333, 0.1111], ["Si", 0.1667, 1.0, 0.1111], ["Si", 0.3333, 0.3333, 0.1111], ["Si", 0.5, 0.6667, 0.1111], ["Si", 0.5, 0.1667, 0.1111], ["Si", 0.6667, 0.5, 0.1111], ["Si", 0.8333, 0.8333, 0.1111], ["Si", 0.6667, 1.0, 0.1111], ["Si", 0.8333, 0.3333, 0.1111], ["Si", 0.0, 0.6667, 0.1111], ["Si", 0.0, 0.1667, 0.1111], ["C", 0.1667, 0.6667, 0.125], ["C", 0.3333, 0.0, 0.125], ["C", 0.1667, 0.1667, 0.125], ["C", 0.3333, 0.5, 0.125], ["C", 0.5, 0.8333, 0.125], ["C", 0.5, 0.3333, 0.125], ["C", 0.6667, 0.6667, 0.125], ["C", 0.8333, 0.0, 0.125], ["C", 0.6667, 0.1667, 0.125], ["C", 0.8333, 0.5, 0.125], ["C", 0.0, 0.8333, 0.125], ["C", 0.0, 0.3333, 0.125], ["Si", 0.1667, 0.6667, 0.1666], ["Si", 0.3333, 0.0, 0.1666], ["Si", 0.1667, 0.1667, 0.1666], ["Si", 0.3333, 0.5, 0.1666], ["Si", 0.5, 0.8333, 0.1666], ["Si", 0.5, 0.3333, 0.1666], ["Si", 0.6667, 0.6667, 0.1666], ["Si", 0.8333, 0.0, 0.1666], ["Si", 0.6667, 0.1667, 0.1666], ["Si", 0.8333, 0.5, 0.1666], ["Si", 0.0, 0.8333, 0.1666], ["Si", 0.0, 0.3333, 0.1666], ["C", 1.0, 0.5, 0.1804], ["C", 0.1667, 0.8333, 0.1804], ["C", 0.0, 0.0, 0.1804], ["C", 0.1667, 0.3333, 0.1804], ["C", 0.3333, 0.6667, 0.1804], ["C", 0.3333, 0.1667, 0.1804], ["C", 0.5, 0.5, 0.1804], ["C", 0.6667, 0.8333, 0.1804], ["C", 0.5, 1.0, 0.1804], ["C", 0.6667, 0.3333, 0.1804], ["C", 0.8333, 0.6667, 0.1804], ["C", 0.8333, 0.1667, 0.1804], ["Si", 1.0, 0.5, 0.2222], ["Si", 0.1667, 0.8333, 0.2222], ["Si", 0.0, 0.0, 0.2222], ["Si", 0.1667, 0.3333, 0.2222], ["Si", 0.3333, 0.6667, 0.2222], ["Si", 0.3333, 0.1667, 0.2222], ["Si", 0.5, 0.5, 0.2222], ["Si", 0.6667, 0.8333, 0.2222], ["Si", 0.5, 1.0, 0.2222], ["Si", 0.6667, 0.3333, 0.2222], ["Si", 0.8333, 0.6667, 0.2222], ["Si", 0.8333, 0.1667, 0.2222], ["C", 0.1667, 0.6667, 0.2361], ["C", 0.3333, 0.0, 0.2361], ["C", 0.1667, 0.1667, 0.2361], ["C", 0.3333, 0.5, 0.2361], ["C", 0.5, 0.8333, 0.2361], ["C", 0.5, 0.3333, 0.2361], ["C", 0.6667, 0.6667, 0.2361], ["C", 0.8333, 0.0, 0.2361], ["C", 0.6667, 0.1667, 0.2361], ["C", 0.8333, 0.5, 0.2361], ["C", 0.0, 0.8333, 0.2361], ["C", 0.0, 0.3333, 0.2361], ["H", 0.1667, 0.6667, 0.2597], ["H", 0.3333, 0.0, 0.2597], ["H", 0.1667, 0.1667, 0.2597], ["H", 0.3333, 0.5, 0.2597], ["H", 0.5, 0.8333, 0.2597], ["H", 0.5, 0.3333, 0.2597], ["H", 0.6667, 0.6667, 0.2597], ["H", 0.8333, 0.0, 0.2597], ["H", 0.6667, 0.1667, 0.2597], ["H", 0.8333, 0.5, 0.2597], ["H", 0.0, 0.8333, 0.2597], ["H", 0.0, 0.3333, 0.2597], ["O", 0.2432, 0.1858, 0.706], ["O", 0.318, 0.2959, 0.9079], ["O", 0.1596, 0.834, 0.642], ["Tm", 0.3762, 0.088, 0.7287], ["O", 0.9163, 0.7712, 0.8595], ["O", 0.8484, 0.5027, 0.7515], ["O", 0.5305, 0.8585, 0.6939], ["La", 0.6987, 0.116, 0.6782], ["O", 0.3243, 0.1672, 0.6423], ["O", 0.9849, 0.5093, 0.9645], ["O", 0.7033, 0.0384, 0.847], ["O", 0.2159, 0.4094, 0.827], ["Tm", 0.2808, 0.3452, 0.7404], ["La", 0.9157, 0.5723, 0.6773], ["O", 0.6648, 0.7474, 0.751], ["O", 0.8224, 0.951, 0.797], ["O", 0.855, 0.4913, 0.8534], ["O", 0.3295, 0.6726, 0.9607], ["O", 0.4701, 0.7934, 0.806], ["O", 0.3266, 0.5979, 0.8904], ["O", 0.6833, 0.5148, 0.6931], ["O", 0.5548, 0.9224, 0.9079], ["O", 0.857, 0.1857, 0.64], ["O", 0.4341, 0.5243, 0.782], ["La", 0.8979, 0.5241, 0.8018], ["Tm", 0.5035, 0.3244, 0.6696], ["O", 0.99, 0.9637, 0.9662], ["O", 0.6282, 0.7262, 0.8509], ["O", 0.0142, 0.5049, 0.6396], ["O", 0.6708, 0.8312, 0.9655], ["O", 0.1468, 0.694, 0.8158], ["Tm", 0.6355, 0.7236, 0.8], ["La", 0.6424, 0.5189, 0.7418], ["O", 0.1912, 0.5089, 0.7565], ["O", 0.29, 0.9116, 0.8587], ["O", 0.8299, 0.6691, 0.6414], ["Tm", 0.2748, 0.5821, 0.7987], ["La", 0.4035, 0.7144, 0.7319], ["Tm", 0.2955, 0.4039, 0.8701], ["Tm", 0.6987, 0.5738, 0.8618], ["O", 0.0061, 0.0138, 0.6402], ["Tm", 0.1249, 0.9954, 0.675], ["O", 0.7655, 0.0953, 0.7396], ["O", 0.6691, 0.5566, 0.9091], ["La", 0.6534, 0.0581, 0.7903], ["O", 0.082, 0.6728, 0.9076], ["O", 0.5004, 0.0031, 0.9645], ["O", 0.3258, 0.6561, 0.6399], ["La", 0.3164, 0.8942, 0.929], ["O", 0.8474, 0.8945, 0.9127], ["O", 0.1464, 0.823, 0.9651], ["O", 0.6931, 0.553, 0.8073], ["O", 0.1589, 0.3411, 0.9626], ["La", 0.4489, 0.3201, 0.8063], ["O", 0.1644, 0.9771, 0.9091], ["Tm", 0.3342, 0.8281, 0.6685], ["O", 0.9369, 0.3559, 0.6935], ["Tm", 0.5102, 0.3433, 0.9329], ["La", 0.5447, 0.6985, 0.9284], ["O", 0.4719, 0.3719, 0.8564], ["O", 0.4018, 0.9691, 0.7656], ["O", 0.2124, 0.6296, 0.6951], ["O", 0.0723, 0.2005, 0.7604], ["O", 0.5137, 0.1743, 0.9025], ["La", 0.9431, 0.3445, 0.7435], ["La", 0.8624, 0.9539, 0.8672], ["Tm", 0.3047, 0.1191, 0.8762], ["O", 0.1151, 0.1666, 0.866], ["La", 0.7093, 0.2419, 0.865], ["La", 0.8829, 0.9633, 0.7419], ["Tm", 0.3044, 0.947, 0.8085], ["La", 0.0942, 0.1343, 0.9316], ["O", 0.4372, 0.2887, 0.7544], ["O", 0.5003, 0.0038, 0.6412], ["O", 0.6619, 0.3143, 0.962], ["Tm", 0.0723, 0.7136, 0.8626], ["O", 0.549, 0.1955, 0.6999], ["O", 0.496, 0.499, 0.6423], ["O", 0.3301, 0.17, 0.962], ["O", 0.2486, 0.9181, 0.6997], ["O", 0.8712, 0.2894, 0.7982], ["La", 0.0865, 0.4698, 0.9269], ["La", 0.9251, 0.747, 0.9338], ["O", 0.6728, 0.3348, 0.6426], ["O", 0.5089, 0.5049, 0.9632], ["La", 0.6606, 0.7177, 0.6747], ["O", 0.9127, 0.8637, 0.6989], ["O", 0.8466, 0.1624, 0.9642], ["Tm", 0.6836, 0.1323, 0.9349], ["O", 0.4189, 0.5213, 0.7119], ["O", 0.5186, 0.1393, 0.82], ["La", 0.0431, 0.1745, 0.8109], ["O", 0.8594, 0.266, 0.9038], ["La", 0.4767, 0.8295, 0.8608], ["O", 0.6718, 0.8587, 0.6389], ["O", 0.2257, 0.0938, 0.8112], ["La", 0.1593, 0.4363, 0.6675]]}, "structure_after_r2scan": {"lattice_angstrom": [[9.228, 5.328, 0.0], [-9.228, 5.328, 0.0], [0.0, 0.0, 45.335]], "sites_fractional": [["Si", 0.0024, 0.506, 0.6039], ["Si", 0.1653, 0.8352, 0.6055], ["Si", 0.9975, 0.001, 0.6052], ["Si", 0.1679, 0.3328, 0.5947], ["Si", 0.3332, 0.6682, 0.6036], ["Si", 0.3347, 0.1679, 0.6059], ["Si", 0.5036, 0.501, 0.6059], ["Si", 0.6684, 0.8398, 0.6039], ["Si", 0.5016, 0.0019, 0.6052], ["Si", 0.6688, 0.3321, 0.6062], ["Si", 0.8339, 0.669, 0.6054], ["Si", 0.8382, 0.1683, 0.6047], ["C", 0.1679, 0.6704, 0.5902], ["C", 0.3335, 0.0018, 0.5915], ["C", 0.168, 0.1659, 0.5903], ["C", 0.3365, 0.5011, 0.5906], ["C", 0.4991, 0.8345, 0.5903], ["C", 0.5016, 0.334, 0.5917], ["C", 0.6667, 0.6687, 0.5913], ["C", 0.8356, 0.0031, 0.5898], ["C", 0.6696, 0.1676, 0.5912], ["C", 0.8332, 0.5007, 0.5913], ["C", 0.0, 0.835, 0.5911], ["C", 0.0025, 0.3376, 0.5899], ["Si", 0.1668, 0.6684, 0.549], ["Si", 0.3336, 0.0003, 0.5497], ["Si", 0.1669, 0.1653, 0.5481], ["Si", 0.3349, 0.5008, 0.548], ["Si", 0.4996, 0.8341, 0.5491], ["Si", 0.5009, 0.3333, 0.5498], ["Si", 0.667, 0.6667, 0.5496], ["Si", 0.8332, 0.9999, 0.549], ["Si", 0.6667, 0.1662, 0.5496], ["Si", 0.833, 0.5003, 0.5495], ["Si", 0.9995, 0.8331, 0.5495], ["Si", 0.9994, 0.3339, 0.5478], ["C", 0.1667, 0.5, 0.5352], ["C", 0.3333, 0.8333, 0.5352], ["C", 0.1667, 1.0, 0.5352], ["C", 0.3333, 0.3333, 0.5352], ["C", 0.5, 0.6667, 0.5352], ["C", 0.5, 0.1667, 0.5352], ["C", 0.6667, 0.5, 0.5352], ["C", 0.8333, 0.8333, 0.5352], ["C", 0.6667, 1.0, 0.5352], ["C", 0.8333, 0.3333, 0.5352], ["C", 0.0, 0.6667, 0.5352], ["C", 0.0, 0.1667, 0.5352], ["Si", 0.1667, 0.5, 0.4934], ["Si", 0.3333, 0.8333, 0.4934], ["Si", 0.1667, 1.0, 0.4934], ["Si", 0.3333, 0.3333, 0.4934], ["Si", 0.5, 0.6667, 0.4934], ["Si", 0.5, 0.1667, 0.4934], ["Si", 0.6667, 0.5, 0.4934], ["Si", 0.8333, 0.8333, 0.4934], ["Si", 0.6667, 1.0, 0.4934], ["Si", 0.8333, 0.3333, 0.4934], ["Si", 0.0, 0.6667, 0.4934], ["Si", 0.0, 0.1667, 0.4934], ["C", 0.1667, 0.6667, 0.4795], ["C", 0.3333, 0.0, 0.4795], ["C", 0.1667, 0.1667, 0.4795], ["C", 0.3333, 0.5, 0.4795], ["C", 0.5, 0.8333, 0.4795], ["C", 0.5, 0.3333, 0.4795], ["C", 0.6667, 0.6667, 0.4795], ["C", 0.8333, 0.0, 0.4795], ["C", 0.6667, 0.1667, 0.4795], ["C", 0.8333, 0.5, 0.4795], ["C", 0.0, 0.8333, 0.4795], ["C", 0.0, 0.3333, 0.4795], ["Si", 0.1667, 0.6667, 0.4379], ["Si", 0.3333, 0.0, 0.4379], ["Si", 0.1667, 0.1667, 0.4379], ["Si", 0.3333, 0.5, 0.4379], ["Si", 0.5, 0.8333, 0.4379], ["Si", 0.5, 0.3333, 0.4379], ["Si", 0.6667, 0.6667, 0.4379], ["Si", 0.8333, 0.0, 0.4379], ["Si", 0.6667, 0.1667, 0.4379], ["Si", 0.8333, 0.5, 0.4379], ["Si", 0.0, 0.8333, 0.4379], ["Si", 0.0, 0.3333, 0.4379], ["C", 1.0, 0.5, 0.4241], ["C", 0.1667, 0.8333, 0.4241], ["C", 0.0, 0.0, 0.4241], ["C", 0.1667, 0.3333, 0.4241], ["C", 0.3333, 0.6667, 0.4241], ["C", 0.3333, 0.1667, 0.4241], ["C", 0.5, 0.5, 0.4241], ["C", 0.6667, 0.8333, 0.4241], ["C", 0.5, 1.0, 0.4241], ["C", 0.6667, 0.3333, 0.4241], ["C", 0.8333, 0.6667, 0.4241], ["C", 0.8333, 0.1667, 0.4241], ["Si", 1.0, 0.5, 0.3823], ["Si", 0.1667, 0.8333, 0.3823], ["Si", 0.0, 0.0, 0.3823], ["Si", 0.1667, 0.3333, 0.3823], ["Si", 0.3333, 0.6667, 0.3823], ["Si", 0.3333, 0.1667, 0.3823], ["Si", 0.5, 0.5, 0.3823], ["Si", 0.6667, 0.8333, 0.3823], ["Si", 0.5, 1.0, 0.3823], ["Si", 0.6667, 0.3333, 0.3823], ["Si", 0.8333, 0.6667, 0.3823], ["Si", 0.8333, 0.1667, 0.3823], ["C", 0.1667, 0.6667, 0.3684], ["C", 0.3333, 0.0, 0.3684], ["C", 0.1667, 0.1667, 0.3684], ["C", 0.3333, 0.5, 0.3684], ["C", 0.5, 0.8333, 0.3684], ["C", 0.5, 0.3333, 0.3684], ["C", 0.6667, 0.6667, 0.3684], ["C", 0.8333, 0.0, 0.3684], ["C", 0.6667, 0.1667, 0.3684], ["C", 0.8333, 0.5, 0.3684], ["C", 0.0, 0.8333, 0.3684], ["C", 0.0, 0.3333, 0.3684], ["H", 0.1667, 0.6667, 0.3448], ["H", 0.3333, 0.0, 0.3448], ["H", 0.1667, 0.1667, 0.3448], ["H", 0.3333, 0.5, 0.3448], ["H", 0.5, 0.8333, 0.3448], ["H", 0.5, 0.3333, 0.3448], ["H", 0.6667, 0.6667, 0.3448], ["H", 0.8333, 0.0, 0.3448], ["H", 0.6667, 0.1667, 0.3448], ["H", 0.8333, 0.5, 0.3448], ["H", 0.0, 0.8333, 0.3448], ["H", 0.0, 0.3333, 0.3448], ["Si", 0.9979, 0.5016, 0.0002], ["Si", 0.164, 0.8289, 0.0002], ["Si", 0.9945, 0.9913, 0.001], ["Si", 0.1649, 0.3339, 0.9987], ["Si", 0.3326, 0.6659, 0.9972], ["Si", 0.3306, 0.1643, 0.9983], ["Si", 0.4987, 0.4951, 0.9992], ["Si", 0.6666, 0.8358, 0.0004], ["Si", 0.498, 0.9973, 0.0003], ["Si", 0.6631, 0.3237, 0.9984], ["Si", 0.8301, 0.6632, 0.0094], ["Si", 0.8374, 0.1661, 0.9998], ["C", 0.1669, 0.6648, 0.0136], ["C", 0.3304, 0.9982, 0.0133], ["C", 0.1634, 0.1641, 0.0127], ["C", 0.3337, 0.4994, 0.0125], ["C", 0.4973, 0.8305, 0.0137], ["C", 0.4992, 0.3296, 0.013], ["C", 0.6635, 0.665, 0.0141], ["C", 0.8333, 0.9987, 0.0145], ["C", 0.6674, 0.1632, 0.0137], ["C", 0.8276, 0.4943, 0.0139], ["C", 0.9989, 0.8285, 0.0157], ["C", 0.0002, 0.3353, 0.0137], ["Si", 0.1679, 0.6663, 0.0551], ["Si", 0.333, 0.9998, 0.055], ["Si", 0.1662, 0.1668, 0.0547], ["Si", 0.3329, 0.4997, 0.0546], ["Si", 0.499, 0.8328, 0.0551], ["Si", 0.4992, 0.3318, 0.0548], ["Si", 0.6652, 0.6664, 0.0564], ["Si", 0.8332, 0.0006, 0.0556], ["Si", 0.6664, 0.1657, 0.0551], ["Si", 0.832, 0.4979, 0.0564], ["Si", 0.0007, 0.8332, 0.057], ["Si", 0.0007, 0.3338, 0.0551], ["C", 0.1667, 0.5, 0.0693], ["C", 0.3333, 0.8333, 0.0693], ["C", 0.1667, 1.0, 0.0693], ["C", 0.3333, 0.3333, 0.0693], ["C", 0.5, 0.6667, 0.0693], ["C", 0.5, 0.1667, 0.0693], ["C", 0.6667, 0.5, 0.0693], ["C", 0.8333, 0.8333, 0.0693], ["C", 0.6667, 1.0, 0.0693], ["C", 0.8333, 0.3333, 0.0693], ["C", 0.0, 0.6667, 0.0693], ["C", 0.0, 0.1667, 0.0693], ["Si", 0.1667, 0.5, 0.1111], ["Si", 0.3333, 0.8333, 0.1111], ["Si", 0.1667, 1.0, 0.1111], ["Si", 0.3333, 0.3333, 0.1111], ["Si", 0.5, 0.6667, 0.1111], ["Si", 0.5, 0.1667, 0.1111], ["Si", 0.6667, 0.5, 0.1111], ["Si", 0.8333, 0.8333, 0.1111], ["Si", 0.6667, 1.0, 0.1111], ["Si", 0.8333, 0.3333, 0.1111], ["Si", 0.0, 0.6667, 0.1111], ["Si", 0.0, 0.1667, 0.1111], ["C", 0.1667, 0.6667, 0.125], ["C", 0.3333, 0.0, 0.125], ["C", 0.1667, 0.1667, 0.125], ["C", 0.3333, 0.5, 0.125], ["C", 0.5, 0.8333, 0.125], ["C", 0.5, 0.3333, 0.125], ["C", 0.6667, 0.6667, 0.125], ["C", 0.8333, 0.0, 0.125], ["C", 0.6667, 0.1667, 0.125], ["C", 0.8333, 0.5, 0.125], ["C", 0.0, 0.8333, 0.125], ["C", 0.0, 0.3333, 0.125], ["Si", 0.1667, 0.6667, 0.1666], ["Si", 0.3333, 0.0, 0.1666], ["Si", 0.1667, 0.1667, 0.1666], ["Si", 0.3333, 0.5, 0.1666], ["Si", 0.5, 0.8333, 0.1666], ["Si", 0.5, 0.3333, 0.1666], ["Si", 0.6667, 0.6667, 0.1666], ["Si", 0.8333, 0.0, 0.1666], ["Si", 0.6667, 0.1667, 0.1666], ["Si", 0.8333, 0.5, 0.1666], ["Si", 0.0, 0.8333, 0.1666], ["Si", 0.0, 0.3333, 0.1666], ["C", 1.0, 0.5, 0.1804], ["C", 0.1667, 0.8333, 0.1804], ["C", 0.0, 0.0, 0.1804], ["C", 0.1667, 0.3333, 0.1804], ["C", 0.3333, 0.6667, 0.1804], ["C", 0.3333, 0.1667, 0.1804], ["C", 0.5, 0.5, 0.1804], ["C", 0.6667, 0.8333, 0.1804], ["C", 0.5, 1.0, 0.1804], ["C", 0.6667, 0.3333, 0.1804], ["C", 0.8333, 0.6667, 0.1804], ["C", 0.8333, 0.1667, 0.1804], ["Si", 1.0, 0.5, 0.2222], ["Si", 0.1667, 0.8333, 0.2222], ["Si", 0.0, 0.0, 0.2222], ["Si", 0.1667, 0.3333, 0.2222], ["Si", 0.3333, 0.6667, 0.2222], ["Si", 0.3333, 0.1667, 0.2222], ["Si", 0.5, 0.5, 0.2222], ["Si", 0.6667, 0.8333, 0.2222], ["Si", 0.5, 1.0, 0.2222], ["Si", 0.6667, 0.3333, 0.2222], ["Si", 0.8333, 0.6667, 0.2222], ["Si", 0.8333, 0.1667, 0.2222], ["C", 0.1667, 0.6667, 0.2361], ["C", 0.3333, 0.0, 0.2361], ["C", 0.1667, 0.1667, 0.2361], ["C", 0.3333, 0.5, 0.2361], ["C", 0.5, 0.8333, 0.2361], ["C", 0.5, 0.3333, 0.2361], ["C", 0.6667, 0.6667, 0.2361], ["C", 0.8333, 0.0, 0.2361], ["C", 0.6667, 0.1667, 0.2361], ["C", 0.8333, 0.5, 0.2361], ["C", 0.0, 0.8333, 0.2361], ["C", 0.0, 0.3333, 0.2361], ["H", 0.1667, 0.6667, 0.2597], ["H", 0.3333, 0.0, 0.2597], ["H", 0.1667, 0.1667, 0.2597], ["H", 0.3333, 0.5, 0.2597], ["H", 0.5, 0.8333, 0.2597], ["H", 0.5, 0.3333, 0.2597], ["H", 0.6667, 0.6667, 0.2597], ["H", 0.8333, 0.0, 0.2597], ["H", 0.6667, 0.1667, 0.2597], ["H", 0.8333, 0.5, 0.2597], ["H", 0.0, 0.8333, 0.2597], ["H", 0.0, 0.3333, 0.2597], ["O", 0.2543, 0.1829, 0.7047], ["O", 0.3263, 0.2859, 0.9073], ["O", 0.1636, 0.8337, 0.6421], ["Tm", 0.3819, 0.0788, 0.7287], ["O", 0.9251, 0.7591, 0.8659], ["O", 0.8593, 0.4954, 0.752], ["O", 0.5345, 0.8574, 0.6943], ["La", 0.7024, 0.1237, 0.6769], ["O", 0.3259, 0.1696, 0.6421], ["O", 0.9797, 0.5123, 0.9649], ["O", 0.7164, 0.0333, 0.8457], ["O", 0.2474, 0.3936, 0.8242], ["Tm", 0.29, 0.3396, 0.7395], ["La", 0.939, 0.6016, 0.6789], ["O", 0.6821, 0.7411, 0.7495], ["O", 0.8342, 0.9415, 0.7955], ["O", 0.8642, 0.4823, 0.8535], ["O", 0.3321, 0.6709, 0.9608], ["O", 0.4815, 0.7851, 0.8048], ["O", 0.3379, 0.5936, 0.888], ["O", 0.6993, 0.5165, 0.6927], ["O", 0.5567, 0.9076, 0.9079], ["O", 0.865, 0.189, 0.6397], ["O", 0.4501, 0.5233, 0.7793], ["La", 0.9057, 0.5124, 0.802], ["Tm", 0.5052, 0.3278, 0.6705], ["O", 0.9861, 0.9563, 0.9662], ["O", 0.6415, 0.7186, 0.8497], ["O", 0.0119, 0.5088, 0.6398], ["O", 0.6684, 0.8328, 0.9651], ["O", 0.1562, 0.6805, 0.8156], ["Tm", 0.649, 0.7171, 0.7994], ["La", 0.6506, 0.5068, 0.7415], ["O", 0.203, 0.4979, 0.7553], ["O", 0.3017, 0.8975, 0.8592], ["O", 0.8327, 0.669, 0.6413], ["Tm", 0.2864, 0.5709, 0.7979], ["La", 0.4202, 0.7074, 0.7318], ["Tm", 0.3039, 0.3941, 0.8701], ["Tm", 0.7067, 0.5643, 0.8623], ["O", 0.0095, 0.0157, 0.6402], ["Tm", 0.1389, 0.9978, 0.6731], ["O", 0.7779, 0.0892, 0.7393], ["O", 0.674, 0.5511, 0.9098], ["La", 0.6625, 0.0499, 0.7893], ["O", 0.0873, 0.6577, 0.908], ["O", 0.4963, 0.9978, 0.9644], ["O", 0.3234, 0.6516, 0.6392], ["La", 0.3163, 0.8704, 0.9286], ["O", 0.8503, 0.8957, 0.9132], ["O", 0.1474, 0.8223, 0.9647], ["O", 0.7018, 0.5434, 0.8077], ["O", 0.1598, 0.3378, 0.9626], ["La", 0.4478, 0.3168, 0.8068], ["O", 0.166, 0.9633, 0.9078], ["Tm", 0.3413, 0.8228, 0.6686], ["O", 0.938, 0.3536, 0.6932], ["Tm", 0.5161, 0.3345, 0.933], ["La", 0.5447, 0.6869, 0.929], ["O", 0.4833, 0.3607, 0.8569], ["O", 0.4101, 0.9604, 0.7655], ["O", 0.2164, 0.6209, 0.6948], ["O", 0.0862, 0.1883, 0.761], ["O", 0.5171, 0.1616, 0.9026], ["La", 0.9535, 0.3392, 0.7426], ["La", 0.8721, 0.9495, 0.8677], ["Tm", 0.3081, 0.1048, 0.8746], ["O", 0.1145, 0.1653, 0.8671], ["La", 0.7052, 0.2289, 0.864], ["La", 0.8955, 0.9573, 0.7407], ["Tm", 0.316, 0.9376, 0.8094], ["La", 0.1099, 0.1301, 0.9326], ["O", 0.4391, 0.2759, 0.7551], ["O", 0.5007, 0.0003, 0.6411], ["O", 0.6636, 0.309, 0.9624], ["Tm", 0.0805, 0.6984, 0.8631], ["O", 0.5541, 0.198, 0.7007], ["O", 0.4989, 0.4986, 0.6421], ["O", 0.332, 0.1722, 0.9623], ["O", 0.2506, 0.9103, 0.6993], ["O", 0.8868, 0.2824, 0.7974], ["La", 0.0596, 0.4412, 0.9286], ["La", 0.9339, 0.7481, 0.9299], ["O", 0.6636, 0.3237, 0.6422], ["O", 0.5137, 0.5, 0.9634], ["La", 0.6704, 0.7165, 0.6743], ["O", 0.928, 0.8512, 0.6977], ["O", 0.8505, 0.1689, 0.9641], ["Tm", 0.6795, 0.1129, 0.9346], ["O", 0.4377, 0.5153, 0.7108], ["O", 0.5286, 0.1319, 0.8193], ["La", 0.046, 0.1634, 0.8111], ["O", 0.8528, 0.2521, 0.9035], ["La", 0.4868, 0.8178, 0.8603], ["O", 0.6725, 0.857, 0.6391], ["O", 0.235, 0.0805, 0.8175], ["La", 0.1514, 0.4321, 0.6662]]}, "definitions": "The barrier for holes is the channel's valence edge less the insulator's, and that for electrons is the insulator's conduction edge less the channel's. By our own rule, the glass's valence edge passes over one filled level for every 20 anions, which in oxides usually puts it 0.2 to 0.7 eV under the highest, and with nitrogen can put it further. Its conduction edge passes over up to as many empty levels that are spread over fewer than ten atoms.", "run_times": ["r²SCAN and HSE06 on the channel's crystal in our DFT code (8 atoms): 8 s on 16 vCPUs (Intel Xeon).", "melt, quench and vibrations of the glass with PET-MAD, 6 runs (95 atoms): 952 to 1,703 s each on 4 vCPUs (AMD EPYC, Intel Xeon).", "r²SCAN relaxation of the glass in our DFT code, 6 runs (95 atoms): 260 to 1,126 s each on 16 vCPUs (Intel Xeon).", "levels of the glass in our DFT code, once with HSE06 and twice with dielectric-dependent PBE0, 6 runs (95 atoms): 362 to 819 s each on 16 vCPUs (Intel Xeon).", "melt and quench of the insulator on the channel with PET-MAD, 10 runs (265 atoms): 527 to 1,507 s each on 16 vCPUs (AMD EPYC, Intel Xeon).", "r²SCAN relaxation of the stack in our DFT code, 10 runs (361 atoms): 283 to 789 s each on 16 vCPUs (Intel Xeon)."]}